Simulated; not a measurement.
{"formula": "Ca2YNbO6", "space_group": "Pc", "property": "Bader charges", "method": {"name": "r²SCAN, with Bader's analysis of the density", "program": "our DFT code", "known_error": "In our tests on over 100 crystals, our DFT code's and VASP's mean charges of an element differed by 0.01 e in the median, and by about 0.3 e at most, in perchlorates, where our DFT code's match a calculation with all the electrons."}, "notes": ["A Bader charge is not an oxidation state: in a salt it's usually smaller, and in an alloy it also counts how the atoms share the space.", "Our own script averages the atoms' charges, and gives any maximum of the density on a bond between two like atoms of a non-metal or metalloid to those atoms.", "The remaining notes are on the crystal's structure and ground state.", "In a wide-gap oxide of Ti, V, Nb, Ta, Mo or W, the gap in r²SCAN is typically 0 to 15% below the measured edge of absorption, by our tests."], "caution": "The crystal's structure or ground state is in some doubt; see the notes after the results.", "values": {"mean_charges_e": {"Ca": 1.58, "Y": 2.23, "Nb": 2.86, "O": -1.38}, "mean_basin_volumes_Å3": {"Ca": 11.6, "Y": 12.7, "Nb": 8.8, "O": 14.3}}, "structure": {"cell": {"a": 5.54, "b": 5.837, "c": 9.735, "beta": 124.07}, "sites": [["Ca", "2a", 0, 0.1966, 0], ["Ca", "2a", 0.2326, 0.2496, 0.7476], ["Y", "2a", 0.4554, 0.3074, 0.4831], ["Nb", "2a", 0.7357, 0.2421, 0.2506], ["O", "2a", 0.0032, 0.4867, 0.8366], ["O", "2a", 0.0937, 0.067, 0.3165], ["O", "2a", 0.3945, 0.4101, 0.2111], ["O", "2a", 0.515, 0.0568, 0.6774], ["O", "2a", 0.6236, 0.3193, 0.0247], ["O", "2a", 0.8294, 0.1813, 0.4822]], "relaxed_in": "r²SCAN", "starting_structure": "a guess, made by putting other elements into another crystal's structure, and relaxing or resizing it with learned potentials"}, "ground_state": {"method": "r²SCAN", "program": "our DFT code", "energy_above_hull_meV_per_atom": 21, "magnetic_order": "none"}, "notes_on_the_results": {"notes": ["The remaining notes are on the crystal's structure and ground state.", "Another structure of this formula, one from the Materials Project in space group P2_1/c, lies 11 meV per atom below the crystal."]}, "run_times": {"this_property": ["Our DFT code, r²SCAN single point with Bader charges (20 atoms, 150 k-points): 16 s on 16 vCPUs (Intel Xeon)."]}}